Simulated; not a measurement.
{"formula": "SrMg2Au", "space_group": "Cmcm", "property": "Bader charges", "method": {"name": "r²SCAN, with Bader's analysis of the density", "program": "our DFT code", "known_error": "In our tests on over 100 crystals, our DFT code's and VASP's mean charges of an element differed by 0.01 e in the median, and by about 0.3 e at most, in perchlorates, where our DFT code's match a calculation with all the electrons."}, "notes": ["A Bader charge is not an oxidation state: in a salt it's usually smaller, and in an alloy it also counts how the atoms share the space.", "Our own script averages the atoms' charges, and gives any maximum of the density on a bond between two like atoms of a non-metal or metalloid to those atoms.", "Electrons between the atoms, as in an electride, count as an atom's unless the density has a maximum there.", "The values leave out spin–orbit coupling."], "structure": {"cell": {"a": 4.408, "b": 11.366, "c": 8.356}, "sites": [["Sr", "4c", 0, 0.0526, 0.25], ["Mg", "8f", 0, 0.3362, 0.0583], ["Au", "4c", 0, 0.7702, 0.25]], "relaxed_in": "r²SCAN", "starting_structure": "a calculated one from the Materials Cloud three-dimensional crystals database, as copied in the data set Massive Atomic Diversity"}, "values": {"mean_charges_e": {"Sr": 1.29, "Mg": 0.94, "Au": -3.17}, "mean_basin_volumes_Å3": {"Sr": 22.2, "Mg": 15.9, "Au": 50.6}}, "ground_state": {"method": "r²SCAN", "program": "our DFT code", "energy_above_hull_meV_per_atom": 0, "magnetic_order": "none"}, "run_times": {"this_property": ["Our DFT code, r²SCAN single point with Bader charges (8 atoms, 480 k-points): 35 s on 4 vCPUs (AMD EPYC)."]}}